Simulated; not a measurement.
{"formula": "Rb3Pb2CeS6", "space_group": "C2/m", "property": "orbital make-up of the electronic states", "method": {"name": "r²SCAN+rVV10, with Löwdin's projections of the states", "program": "our DFT code", "known_error": "In our tests on 61 crystals, our DFT code and VASP agreed within 0.05 eV on a centre and 1 point on a share nine times in ten, but another choice of orbitals often changes a share by 10 to 60% of itself, and typically moves a centre by 0.1 eV, or by 0.3 for an early metal's d and 0.7 for a metal's p."}, "notes": ["Our DFT code projects the states on free atoms' orbitals, made orthogonal by Löwdin's method, and our own script averages over energy, so counts and shares are approximate.", "A shell's centre is the mean energy of the middle 80% of its filled states, over all its element's atoms, and its marks are the means around their 10% and 90% points. Its count includes its share of the bonds, so a formally empty shell has one too.", "Energies are from the Fermi level, and states are counted down to −12 eV, or −17 for Rb 4p, Pb 6s, Pb 6p, Ce 5d and S 3p. A shell may have gaps between its marks, so its centre is a mean and needn't be a level. Weight in a distant band can pull a mark far out, and the centre too.", "Densities of states are of both spins, and are converged to about 5%, except beside narrow peaks and in dips. Those at the Fermi level are averaged over about 0.1 eV, so beside a steep edge they take in its tail.", "The empty d shell of Rb isn't projected on, though those of Ca, Sr and Ba are. So the other atoms' figures take in part of that weight, and can read up to about a fifth higher than they would beside one of those three.", "The rest of the states lies in shells that aren't named, such as most elements' outer s, or in no orbital, as between the atoms. Most metals' empty p shells aren't projected on, so their neighbours' counts and shares take in part of that weight.", "The d shell of Ce is wide enough to take in part of the neighbours' states, so its weight in the filled states and at the Fermi level can be too high.", "These states are calculated without spin–orbit coupling, which would split Ce 4f, Pb 6p and Rb 4p.", "The remaining notes are on the crystal's structure and ground state.", "r²SCAN leaves the 4f electron of trivalent Ce at the Fermi level, which can make an insulator a metal. A partly filled 4f shell has several states in r²SCAN, and a calculation can end in one that is up to 0.1 eV per atom above the lowest."], "structure": {"cell": {"a": 7.253, "b": 12.551, "c": 7.959, "beta": 107.59}, "sites": [["Rb", "2a", 0, 0, 0], ["Rb", "4g", 0, 0.3265, 0], ["Pb", "4h", 0, 0.1658, 0.5], ["Ce", "2d", 0, 0.5, 0.5], ["S", "4i", 0.2518, 0, 0.7024], ["S", "8j", 0.2245, 0.3418, 0.6996]], "relaxed_in": "r²SCAN+rVV10", "starting_structure": "a calculated one from the Alexandria database"}, "values": {"filled_shells": {"Rb 4p": {"electrons_per_atom": 6.0, "centre_eV": -10.51, "lower_mark_eV": -11.0, "upper_mark_eV": -10.3}, "Pb 6s": {"electrons_per_atom": 1.8, "centre_eV": -6.57, "lower_mark_eV": -9.5, "upper_mark_eV": -0.5}, "Pb 6p": {"electrons_per_atom": 1.6, "centre_eV": null, "lower_mark_eV": null, "upper_mark_eV": -1.8}, "Ce 5d": {"electrons_per_atom": 2.1, "centre_eV": null, "lower_mark_eV": null, "upper_mark_eV": -0.6}, "Ce 4f": {"electrons_per_atom": 1.0, "centre_eV": -0.99, "lower_mark_eV": -1.8, "upper_mark_eV": -0.2}, "S 3p": {"electrons_per_atom": 4.8, "centre_eV": -1.69, "lower_mark_eV": -3.3, "upper_mark_eV": -0.8}}, "states_at_the_fermi_level_per_eV_per_atom": 0.55, "mean_states_per_eV_per_atom_in_ranges_from_the_fermi_level": {"−1.5 to 0 eV": 0.93, "−0.3 to 0 eV": 0.47, "0 to 0.3 eV": 0.27, "0 to 1.5 eV": 0.83}, "shares_at_the_fermi_level_percent": {"S 3p": 63, "Pb 6s": 18, "Ce 4f": 12, "Ce 5d": 3, "Pb 6p": 1, "the rest": 3}, "states_at_the_fermi_level_per_eV_per_atom_of_its_element": {"Pb 6s": 0.61, "Pb 6p": 0.017, "Ce 5d": 0.2, "Ce 4f": 0.81, "S 3p": 0.69}}, "ground_state": {"method": "r²SCAN+rVV10", "program": "our DFT code", "energy_above_hull_meV_per_atom": 32, "magnetic_order": "none"}, "notes_on_the_results": {"notes": ["Part of Pb 6p lies far down, among the s bands, which pull its lower mark down to −11.8 eV, and can pull its centre too, which comes out at −3.87 eV, so neither is given as a value.", "Part of Ce 5d lies far down, among the s bands, which pull its lower mark down to −11.8 eV, and can pull its centre too, which comes out at −3.46 eV, so neither is given as a value.", "Within 1.5 eV of the Fermi level the density of states, per eV and atom and averaged over about 0.1 eV, is highest (2.90) at +1.25 eV. It stays above half of that from +1.02 to +1.38 eV. Unaveraged, it is under 0.002, as in a gap or a very light band, from about +0.22 to +0.87 eV.", "The remaining notes are on the crystal's structure and ground state.", "The ground state's Fermi level lies about 0.2 eV below a gap of about 0.7 eV, with 1 hole between them for every 12 atoms."]}, "run_times": {"this_property": ["Our DFT code, r²SCAN+rVV10 single point with density of states (12 atoms, 180 k-points, 1,089-point k-mesh for the density of states): 82 s on 16 vCPUs (Intel Xeon)."]}}